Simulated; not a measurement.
{"material": "Pm-3m ScRh₃(100) on Cmcm BaPd(111)", "family": "joints between two conductors", "design": {"substrate": "BaPd", "film": "ScRh3", "fit": 1}, "method": "One abrupt interface between two stoichiometric slabs in vacuum, at 0 K, with the film strained to the substrate. Indices are on the axes of each space group's standard setting. Each crystal was relaxed beforehand in r²SCAN+rVV10 in VASP. The learned potential PET-MAD ranked its faces and endings, and with D3 chose the arrangement, and but for magnetic metals and some other magnets set the film's thinning and inner displacements and each slab's far face, which DFT holds as they are. r²SCAN+rVV10 in our DFT code (PAW, 480 eV, dipole correction) relaxed up to 6 Å on each side of the interface, and the same atoms of each slab alone, for up to three pairs of endings. The values are those of the pair with the highest work of separation less the cost of its two cuts, which is the potential's less what the bare slabs gain in DFT.", "check_against_measurements": {"summary": "The works were compared with published values for 30 pairs. The 6 pairs of solid elements, whose values rest on estimated surface energies, were 0.27 J/m² off (root mean square), but the 24 of a metal on a carbide, nitride or boride, mostly measured as liquid drops and then raised by 28% (the median by which the solid metals' calculated surface energies exceed their liquids' measured surface tensions), were 1.3 J/m² too high on average, and their differences hardly beat predicting none (1.15 against 1.26 J/m²). The work functions of 41 faces, nearly all of elements, were 0.31 eV off, and 0.11 eV too low on average. Works between other compounds, and the distance, are unchecked. About a fifth of the library was added after this comparison: most of its magnets, ordered alloys and semimetals, every crystal of over 24 atoms, and those with Pr, Nd or a noble gas.", "properties": {"work of separation": {"bar": "missed, with an error in a change of 1.18 J/m², against a bar of 0.45 and 1.44 for predicting no change", "least_change_taken_as_resolved": "1.45 J/m²"}, "contact potential": {"bar": "missed, with an error in a change of 0.41 eV, against a bar of 0.30 and 0.82 for predicting no change", "least_change_taken_as_resolved": "0.45 eV"}}}, "warnings": ["Nothing tests how far the two crystals would react in time, or whether this interface could be grown. Other faces, endings or oxygen contents can give very different values."], "caution": "Some of these results are doubtful; see the notes after them.", "substrate": {"formula": "BaPd", "space_group": "Cmcm", "lattice_lengths_A": [4.395, 11.812, 4.611], "face": "(111)", "cells_in_the_ending": 1, "outer_planes_before_relaxing": "BaPd, BaPd at 1.0 Å", "on_the_relaxed_bare_face": "each element's outermost atom lies at a depth of 0.0 Å for Ba and 0.2 Å for Pd", "bare_work_function_eV": 2.69}, "film": {"formula": "ScRh3", "space_group": "Pm-3m", "lattice_lengths_A": [3.891, 3.891, 3.891], "face": "(100)", "cells_in_the_ending": 1, "outer_planes_before_relaxing": "Rh₂, ScRh at 1.9 Å", "on_the_relaxed_bare_face": "each element's outermost atom lies at a depth of 0.0 Å for Rh and 2.0 Å for Sc", "note": "The lattice lengths are the unstrained crystal's, and the bare levels the strained film's.", "bare_work_function_eV": 5.01}, "fit": "8 cells of ScRh₃(100) on 3 of BaPd(111), with [001] along [11-2], in 116.9 Å² and 144 atoms; the film is strained by +0.4% and −3.9% in the plane and +2.1% along its normal", "values": {"work_of_separation_J_per_m2": 2.54, "shortest_distance_across_A": 2.61, "contact_potential_eV": 2.32}, "standard_errors": {}, "definitions": {"work_of_separation_J_per_m2": "The energy to part the interface into two relaxed slabs, with the film still strained.", "shortest_distance_across_A": "The shortest distance between an atom of the substrate and one of the film.", "contact_potential_eV": "The film's work function less the substrate's, on the bare faces that join."}, "search": ["the learned potential PET-MAD, with D3's dispersion, relaxed 32 placings of 2 pairs of endings, and has a work of separation of 2.69 J/m² for this one", "BaPd ends, before relaxing and in one cell of its face, in BaPd, BaPd at 1.0 Å", "ScRh₃ ends, before relaxing and in one cell of its face, in Rh₂, ScRh at 1.9 Å"], "other_endings": ["in the same DFT with ScRh₃ ending in ScRh, Rh₂ at 1.9 Å, which ranks 0.50 J/m² behind: contact potential +1.73 eV and work of separation 2.03 J/m², with a bare work function of 4.42 eV for ScRh₃ and Rh–Pd nearest across (its joined cell's furthest atom, of Pd, moved 1.05 Å)"], "bonding": "shortest distance across 2.61 Å (Rh–Pd, the film's atom first); contacts within 1.17 times their covalent radii and 0.7 Å of both atoms' shortest: Rh–Pd 16.3 per nm² at 2.61–3.25 Å, Rh–Ba 15.4 per nm² at 2.71–3.50 Å", "structure": {"cell_A": [[-4.769, 6.183, 0.0], [-14.135, -6.183, 0.0], [0.0, 0.0, 35.84]], "symbols": "Pd Ba Ba Pd Pd Ba Ba Pd Pd Ba Ba Pd Pd Ba Ba Pd Pd Ba Ba Pd Pd Ba Ba Pd Pd Ba Ba Pd Pd Ba Ba Pd Pd Ba Ba Pd Pd Ba Ba Pd Pd Ba Ba Pd Pd Ba Ba Pd Sc Rh Rh Rh Sc Rh Rh Rh Sc Rh Rh Rh Sc Rh Rh Rh Sc Rh Rh Rh Sc Rh Rh Rh Sc Rh Rh Rh Sc Rh Rh Rh Sc Rh Rh Rh Sc Rh Rh Rh Sc Rh Rh Rh Sc Rh Rh Rh Sc Rh Rh Rh Sc Rh Rh Rh Sc Rh Rh Rh Sc Rh Rh Rh Sc Rh Rh Rh Sc Rh Rh Rh Sc Rh Rh Rh Sc Rh Rh Rh Sc Rh Rh Rh Sc Rh Rh Rh Sc Rh Rh Rh Sc Rh Rh Rh", "substrate_atoms": 48, "positions_from_the_learned_potential_A": [[-9.5, 2.25, 7.21], [-4.63, -0.68, 7.02], [-6.35, 2.97, 7.72], [-1.55, 0.05, 7.97], [-3.13, -1.35, 9.87], [-9.4, 1.94, 10.2], [-6.35, -0.55, 10.78], [-6.34, 2.73, 11.0], [-7.86, 1.36, 13.01], [-7.8, 4.65, 13.13], [-11.1, 2.13, 13.9], [-6.53, -0.84, 14.13], [-6.23, 4.46, 16.27], [-7.85, 1.11, 16.44], [-4.56, -1.18, 16.5], [-10.95, 1.43, 17.01], [-3.19, 2.25, 7.21], [-17.23, -0.68, 7.02], [-14.18, -3.22, 7.72], [-14.15, 0.05, 7.97], [-15.73, -1.35, 9.87], [-3.1, 1.94, 10.2], [-4.81, 5.63, 10.78], [-14.17, -3.45, 11.0], [-1.58, 1.47, 13.02], [-15.66, -1.51, 13.08], [-4.82, 2.2, 13.87], [-4.94, 5.51, 14.04], [-13.94, -1.8, 16.71], [-15.3, -4.64, 16.38], [-17.11, -1.21, 16.54], [-4.67, 2.36, 16.7], [-11.03, -3.93, 7.21], [-10.93, -0.68, 7.02], [-7.88, -3.22, 7.72], [-7.85, 0.05, 7.97], [-9.43, -1.35, 9.87], [-10.94, -4.25, 10.2], [-12.65, -0.55, 10.78], [-12.64, 2.73, 11.0], [-14.17, 1.38, 13.0], [-9.33, -1.55, 13.07], [-12.61, -3.98, 13.85], [-12.82, -0.86, 14.13], [-7.48, -2.23, 16.48], [-13.9, 1.24, 16.28], [-10.8, -1.57, 16.49], [-12.0, -4.32, 17.01], [-6.07, -2.44, 28.82], [-8.73, -2.05, 28.8], [-7.27, -0.9, 26.86], [-12.31, 2.58, 26.86], [-6.08, -2.44, 24.88], [-8.74, -2.05, 24.89], [-7.31, -0.92, 22.9], [-12.34, 2.56, 22.88], [-6.1, -2.47, 20.95], [-8.74, -2.02, 20.85], [-7.15, -0.91, 18.94], [-12.31, 2.68, 18.91], [-8.46, 0.65, 28.82], [-11.12, 1.04, 28.8], [-9.65, 2.19, 26.86], [-9.93, -0.51, 26.86], [-8.46, 0.65, 24.88], [-11.12, 1.04, 24.89], [-9.67, 2.17, 22.89], [-9.93, -0.5, 22.85], [-8.37, 0.73, 20.82], [-11.11, 1.05, 20.85], [-9.51, 2.39, 18.99], [-9.8, -0.36, 18.93], [-11.4, -1.67, 28.82], [-14.06, -1.28, 28.8], [-12.59, -0.12, 26.86], [-12.87, -2.83, 26.86], [-11.4, -1.67, 24.88], [-14.06, -1.28, 24.89], [-12.59, -0.14, 22.85], [-12.87, -2.84, 22.85], [-11.4, -1.64, 20.84], [-14.06, -1.3, 20.86], [-12.58, -0.14, 18.89], [-12.98, -2.85, 18.97], [-13.78, 1.42, 28.82], [-11.67, -4.37, 28.8], [-10.21, -3.21, 26.86], [-15.25, 0.26, 26.86], [-13.79, 1.43, 24.88], [-11.68, -4.37, 24.89], [-10.21, -3.2, 22.84], [-15.24, 0.28, 22.88], [-13.79, 1.4, 20.85], [-11.72, -4.36, 20.87], [-10.2, -3.24, 18.96], [-15.31, 0.2, 18.88], [-14.33, -3.99, 28.82], [-2.86, 2.58, 28.8], [-15.53, -2.44, 26.86], [-1.67, 1.04, 26.86], [-14.34, -3.98, 24.88], [-2.87, 2.58, 24.89], [-15.51, -2.41, 22.88], [-1.64, 1.07, 22.94], [-14.44, -4.05, 20.85], [-2.91, 2.66, 21.0], [-15.63, -2.55, 18.93], [-1.57, -0.43, 18.72], [-16.72, -0.89, 28.82], [-5.24, 5.67, 28.8], [-13.15, -5.53, 26.86], [-4.05, 4.13, 26.86], [-16.72, -0.89, 24.88], [-5.25, 5.67, 24.89], [-13.12, -5.52, 22.88], [-4.04, 4.13, 22.93], [-16.7, -0.88, 20.86], [-5.2, 5.61, 21.02], [-13.31, -5.61, 18.98], [-4.3, 3.98, 19.0], [-3.14, -0.12, 28.82], [-5.8, 0.26, 28.8], [-4.33, 1.42, 26.86], [-4.61, -1.28, 26.86], [-3.14, -0.12, 24.88], [-5.8, 0.26, 24.89], [-4.33, 1.43, 22.94], [-4.6, -1.3, 22.96], [-3.06, -0.04, 21.06], [-5.78, 0.18, 21.09], [-3.16, 1.53, 18.74], [-4.38, -1.13, 19.17], [-5.52, 2.97, 28.82], [-8.18, 3.36, 28.8], [-6.72, 4.51, 26.86], [-6.99, 1.81, 26.86], [-5.53, 2.97, 24.88], [-8.19, 3.36, 24.89], [-6.7, 4.51, 22.96], [-7.01, 1.79, 22.93], [-5.59, 2.91, 20.98], [-8.19, 3.41, 21.03], [-7.1, 3.34, 18.65], [-5.71, 1.23, 18.8]], "relaxed_positions_A": [[-9.5, 2.25, 7.21], [-4.63, -0.68, 7.02], [-6.35, 2.97, 7.72], [-1.55, 0.05, 7.97], [-3.13, -1.35, 9.87], [-9.4, 1.94, 10.2], [-6.35, -0.55, 10.78], [-6.34, 2.73, 11.0], [-7.88, 1.35, 13.04], [-7.83, 4.64, 13.1], [-11.1, 2.1, 13.89], [-6.53, -0.84, 14.15], [-6.15, 4.48, 16.37], [-7.82, 1.15, 16.55], [-4.46, -1.11, 16.52], [-10.99, 1.42, 17.1], [-3.19, 2.25, 7.21], [-17.23, -0.68, 7.02], [-14.18, -3.22, 7.72], [-14.15, 0.05, 7.97], [-15.73, -1.35, 9.87], [-3.1, 1.94, 10.2], [-4.81, 5.63, 10.78], [-14.17, -3.45, 11.0], [-1.61, 1.4, 13.05], [-15.67, -1.56, 13.1], [-4.85, 2.18, 13.86], [-4.92, 5.45, 14.07], [-13.8, -1.88, 16.62], [-15.26, -4.63, 16.45], [-17.06, -1.18, 16.6], [-4.6, 2.36, 16.75], [-11.03, -3.93, 7.21], [-10.93, -0.68, 7.02], [-7.88, -3.22, 7.72], [-7.85, 0.05, 7.97], [-9.43, -1.35, 9.87], [-10.94, -4.25, 10.2], [-12.65, -0.55, 10.78], [-12.64, 2.73, 11.0], [-14.17, 1.35, 13.01], [-9.36, -1.56, 13.08], [-12.62, -4.03, 13.84], [-12.75, -0.86, 14.12], [-7.36, -2.22, 16.51], [-13.9, 1.2, 16.35], [-10.66, -1.58, 16.55], [-12.03, -4.27, 17.08], [-6.11, -2.41, 28.87], [-8.77, -2.03, 28.84], [-7.3, -0.87, 26.9], [-12.35, 2.61, 26.9], [-6.11, -2.41, 24.92], [-8.77, -2.03, 24.94], [-7.36, -0.9, 22.95], [-12.38, 2.58, 22.94], [-6.14, -2.45, 20.99], [-8.77, -1.99, 20.95], [-7.14, -0.91, 18.99], [-12.36, 2.71, 18.95], [-8.49, 0.68, 28.87], [-11.15, 1.06, 28.84], [-9.69, 2.22, 26.9], [-9.96, -0.48, 26.9], [-8.5, 0.68, 24.92], [-11.16, 1.06, 24.94], [-9.71, 2.19, 22.94], [-9.96, -0.46, 22.9], [-8.39, 0.77, 20.8], [-11.14, 1.09, 20.94], [-9.59, 2.43, 19.05], [-9.84, -0.36, 18.98], [-11.43, -1.64, 28.87], [-14.09, -1.25, 28.84], [-12.62, -0.1, 26.9], [-12.9, -2.8, 26.9], [-11.43, -1.64, 24.92], [-14.09, -1.25, 24.94], [-12.63, -0.11, 22.9], [-12.91, -2.8, 22.9], [-11.42, -1.6, 20.88], [-14.09, -1.28, 20.94], [-12.61, -0.13, 18.94], [-12.99, -2.8, 19.02], [-13.81, 1.45, 28.87], [-11.7, -4.35, 28.84], [-10.24, -3.19, 26.9], [-15.28, 0.29, 26.9], [-13.82, 1.45, 24.92], [-11.71, -4.35, 24.94], [-10.25, -3.17, 22.89], [-15.28, 0.31, 22.93], [-13.83, 1.42, 20.88], [-11.77, -4.32, 20.96], [-10.24, -3.21, 19.03], [-15.33, 0.27, 18.94], [-14.37, -3.96, 28.87], [-2.89, 2.61, 28.84], [-15.56, -2.41, 26.9], [-1.7, 1.06, 26.9], [-14.37, -3.96, 24.92], [-2.9, 2.61, 24.94], [-15.53, -2.39, 22.93], [-1.67, 1.1, 22.98], [-14.49, -4.04, 20.82], [-2.95, 2.7, 21.05], [-15.65, -2.45, 18.99], [-1.61, -0.4, 18.79], [-16.75, -0.87, 28.87], [-5.28, 5.7, 28.84], [-13.18, -5.51, 26.9], [-4.09, 4.16, 26.9], [-16.76, -0.87, 24.92], [-5.28, 5.7, 24.94], [-13.16, -5.48, 22.92], [-4.07, 4.18, 22.99], [-16.73, -0.84, 20.9], [-5.24, 5.63, 21.09], [-13.29, -5.63, 19.04], [-4.37, 4.0, 19.04], [-3.17, -0.09, 28.87], [-5.83, 0.29, 28.84], [-4.36, 1.45, 26.9], [-4.64, -1.25, 26.9], [-3.17, -0.09, 24.92], [-5.83, 0.29, 24.94], [-4.36, 1.47, 23.0], [-4.65, -1.27, 23.01], [-3.09, 0.01, 21.1], [-5.82, 0.2, 21.15], [-3.09, 1.57, 18.76], [-4.42, -1.11, 19.23], [-5.55, 3.0, 28.87], [-8.21, 3.38, 28.84], [-6.75, 4.54, 26.9], [-7.02, 1.84, 26.9], [-5.56, 3.0, 24.92], [-8.22, 3.38, 24.94], [-6.74, 4.54, 23.01], [-7.06, 1.81, 22.97], [-5.63, 2.93, 21.02], [-8.24, 3.44, 21.11], [-7.12, 3.35, 18.74], [-5.68, 1.28, 18.88]], "largest_force_eV_per_A": 0.083}, "notes_on_the_results": {"warnings": ["The joined cell has rearranged, moving an atom of Rh in ScRh₃ by 1.5 Å, and another search could end elsewhere.", "Alone, the slab of ScRh₃ has rearranged, moving an atom of Rh by 1.5 Å, much as in the joined cell. Its bare levels are that slab's, and the work is measured against it."]}, "run_times": ["structure search with the learned potential PET-MAD and D3 (144 atoms): 383 s on 16 vCPUs (AMD EPYC).", "r²SCAN+rVV10 relaxation of a slab in our DFT code, 5 runs (48 to 144 atoms): 70 to 1,626 s each on 16 vCPUs (Intel Xeon).", "r²SCAN+rVV10 single point of a slab in our DFT code, 5 runs (48 to 144 atoms): 55 to 503 s each on 16 vCPUs (Intel Xeon)."]}